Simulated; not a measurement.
{"formula": "Ca2CuO2Br2", "space_group": "I4/mmm", "property": "band gap", "method": {"name": "HSE06, without phonons or spin–orbit coupling", "program": "dft", "known_error": "In our tests on nine magnetic oxides of copper, HSE06's gap was always wider than the measured one, by 1.4 eV on average."}, "notes": ["Whether the gap is direct is judged in the zone of the magnetic cell, which is twice as large as the crystal's primitive cell and folds its bands.", "Excitations within a partly filled d shell can absorb light far below this gap.", "The remaining notes are on the crystal's structure and ground state.", "r²SCAN+rVV10 can choose the wrong magnetic order, or give one to a crystal that really has none."], "structure": {"cell": {"a": 3.844, "c": 17.205}, "sites": [["Ca", "4e", 0, 0, 0.4102], ["Cu", "2a", 0, 0, 0], ["O", "4c", 0, 0.5, 0], ["Br", "4e", 0, 0, 0.1715]], "relaxed_in": "r²SCAN+rVV10", "starting_structure": "a measured one from the Crystallography Open Database"}, "values": {"band_gap_eV": 3.02, "gap_type": "indirect", "least_direct_gap_eV": 3.55, "sizes_of_the_largest_moments_within_atomic_spheres_μB": {"Cu": 0.67}}, "ground_state": {"method": "r²SCAN+rVV10", "program": "dft", "energy_above_hull_meV_per_atom": 0, "band_gap_eV": 0.71, "magnetic_order": "antiferromagnetic"}, "run_times": {"this_property": ["HSE06 single point with band energies (14 atoms, 36 k-points, bands at 5 k-points, spin-polarised): 30 s on 16 vCPUs (AMD EPYC)."]}}